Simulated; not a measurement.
{"fragment": "N2", "formula": "N2", "covered_by": "PF3*, 3 in the cell, or 2.9 a nm²", "face": "Ru(0001)", "about": "Part of a network of reactions for the thermal atomic layer deposition of Ru on itself. The slab was cut from the crystal at rev-vdW-DF2's lattice (a = 2.711, c = 4.276 Å), and is 6.4 Å thick, with its lowest 50% of atoms held. In rev-vdW-DF2's tests of this slab with Cl, CO and an adatom, a finer k-mesh than the energies' moved an energy of adsorption by up to 0.01 eV (0.5%), a wider cell (where the site was the same) by 0.01 eV (0.6%), and more held layers by 0.07 eV (3.3%), where the percentages are of those energies' mean size.", "method": "Plane-wave PAW DFT in our DFT code. rev-vdW-DF2 made the structures and vibrations, from starts that learned potentials proposed, and r²SCAN+rVV10, optB88-vdW and RPBE are single points on those structures. optB88-vdW is close kin to rev-vdW-DF2, so their agreement shows little. RPBE has no dispersion, so it binds large fragments too weakly, to the slab and to each other. A star marks what is adsorbed. Energies are electronic, with no zero-point energy unless they say so. PET-MAD ran with D3 dispersion. The slab is Ru64, with its lowest 32 atoms held, in a cell of 1.02 nm² by 22.5 Å, with a dipole correction. Its k-mesh is 2×2 shifted for structures and 3×3 shifted for energies, which are extrapolated from a Gaussian smearing of 0.2 eV. Each energy had a search for lower electronic states. rev-vdW-DF2's also tested for a magnet, and the other methods have spin only where it found one. In a bond or a structure the slab's atoms are marked (s) and the layer's (l), and z is from the slab's highest atom under the layer alone. Atoms count as bonded within 1.22 times the sum of their covalent radii plus 0.1 Å, and hollows of different stacking aren't told apart. Wavenumbers are with the slab held still, so by the reduced mass the stretch of a bond to one of its atoms is too low, by up to about half where that atom is much the lighter. The layer is held still too, so the stretch of a heavy atom's bond to one of its light atoms can be several times too low. The layer's copies are spectators, and whatever the equation names is added to them. Every structure has that same count, which stay whole on the slab but are arranged anew, and its energy is taken against the layer alone, as its own search arranged it, which needn't be the lowest way. What is added can squeeze the spectators into the rest of a small cell, which can cost more than on a wide face at this coverage. Only a metal atom that is added, bare or in a complex, may bond to spectators, and not if one of its ligands is their like. Any other bond to one counts as another species, and so as another step. Whether such a layer would form, or last at a process's temperature, isn't tested here.", "the_layer_alone_in_rev-vdW-DF2": {"copies_by_their_bonds": {"P to 1 Ru": 3}}, "known_errors": ["Against 9 binding energies of H, O and small molecules on Ru, Rh and Ir, derived from measurements, the mean absolute error was 0.33 eV (29% of the mean size) in rev-vdW-DF2, 0.49 (43%) in r²SCAN+rVV10, 0.33 (29%) in optB88-vdW and 0.29 (25%) in RPBE. In rev-vdW-DF2, all of them were too strong. RPBE's error is mostly that of NH₃ and two alkanes, which it binds too weakly or not at all. In rev-vdW-DF2, 7 differences between them of over 0.2 eV (0.61 on average) were 25% off, and 100% had the right sign. So rev-vdW-DF2 missed our pass mark (0.2 eV and 25%, with differences under 50% off and 85% right in sign). Trends between faces are barely tested. No measured case had a halogen, a precursor or a large ligand, or was on Mo or a compound.", "That check is of clean faces. Among spectators only two values were checked, water's binding among O on Ru and CO's barrier to burning among O on Rh (with 0.44 of a layer, against the measured 0.5), and the mean absolute error was 0.18 eV (20% of the mean size) in rev-vdW-DF2, 0.33 (37%) in r²SCAN+rVV10, 0.18 (21%) in optB88-vdW and 0.27 (30%) in RPBE. These are too few for a pass.", "A lower arrangement may exist. A fragment that is no step's reactant has seldom had such a start.", "Of 161 random states and tops on covered faces, a search twice as long from another seed found one lower by over 0.1 eV for 29 (18%), by 1.12 eV at most, and only a higher one for 25. It found one for 1 of the 2 that had none.", "In 14 random cases with no spin in the narrower cells, VASP's r²SCAN+rVV10 gave the saddles' heights over their two ends within 0.008 eV of this program's on average (1.0% of their mean size), and 0.04 eV at worst."], "search": "The learned potential PET-MAD relaxed 72 starts, and then 32 changes to the lowest. Another learned potential relaxed the lowest again. DFT relaxed 4 of the proposed structures.", "reaction": "N2(g) → N2*", "its_energy_eV": {"covered": {"rev-vdW-DF2": -0.77, "r²SCAN+rVV10": -0.87, "optB88-vdW": -0.78, "RPBE": -0.29, "range": "0.58 eV, 86% of their mean size (0.10 eV without RPBE)", "signs": "agree"}, "clean": {"rev-vdW-DF2": -0.74, "r²SCAN+rVV10": -0.84, "optB88-vdW": -0.73, "RPBE": -0.31}}, "rise_from_the_clean_face_eV": {"rev-vdW-DF2": -0.03, "r²SCAN+rVV10": -0.03, "optB88-vdW": -0.05, "RPBE": 0.02, "range": "0.07 eV, of values near zero (0.02 eV without RPBE)", "signs": "too near zero to tell"}, "in_rev-vdW-DF2": {"bonded": "N to 1 Ru", "bonded_on_the_clean_face": "N to 1 Ru", "bonds_to_the_slab_Å": {"N1–Ru(s)": [1.98]}, "own_bonds_Å": {"N1–N2": 1.12}, "bader_charge_e": -0.2, "bader_charges_e": {"N1": -0.27, "N2": 0.07}, "work_function_eV": {"the_layer_alone": 5.68, "with_it": 5.7}, "wavenumbers_cm-1": "64 76 325 343 347 2143", "to_the_nearest_spectators_Å": ["N2–F(l) 3.31", "N2–F(l) 3.35", "N2–F(l) 4.05"], "structure_Å": "N1 0.00 0.00 1.98; N2 0.01 0.01 3.10; Ru(s) -0.01 -0.01 0.00; F(l) -0.36 3.30 2.97; F(l) -0.38 -3.31 2.95; F(l) 4.05 0.03 3.00"}, "run_times": ["a search for a fragment's layers with the learned potential PET-MAD (96 atoms): 1,696 s on 16 vCPUs (AMD EPYC).", "anneals by molecular dynamics, and relaxations with a learned potential, and not DFT (76 atoms): 89 s on one shared H100.", "relaxations with a learned potential, and not DFT, 2 runs (76 to 78 atoms): 1 to 2 s each on one shared H100.", "rev-vdW-DF2 relaxation of a slab in our DFT code, 8 runs (76 to 78 atoms): 71 to 158 s each on 16 vCPUs (AMD EPYC, Intel Xeon).", "rev-vdW-DF2 single point on a slab in our DFT code, with a search for lower electronic states, 3 runs (76 to 78 atoms): 54 to 575 s each on 16 vCPUs (AMD EPYC, Intel Xeon).", "a search for a fragment's poses with the learned potential PET-MAD (66 atoms): 91 s on 16 vCPUs (AMD EPYC).", "a search for a fragment's poses among spectators with the learned potential PET-MAD (78 atoms): 459 s on 16 vCPUs (Intel Xeon).", "r²SCAN+rVV10 single point on a slab in our DFT code, with a search for lower electronic states, 2 runs (76 to 78 atoms): 126 to 379 s each on 16 vCPUs (AMD EPYC, Intel Xeon).", "optB88-vdW single point on a slab in our DFT code, with a search for lower electronic states, 2 runs (76 to 78 atoms): 47 to 111 s each on 16 vCPUs (AMD EPYC, Intel Xeon).", "RPBE single point on a slab in our DFT code, with a search for lower electronic states, 2 runs (76 to 78 atoms): 32 to 35 s each on 16 vCPUs (AMD EPYC).", "rev-vdW-DF2 force constants of an adsorbate by finite differences in our DFT code (78 atoms): 872 s on 16 vCPUs (Intel Xeon)."]}